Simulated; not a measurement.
{"formula": "BiSbO4", "space_group": "C2/c", "property": "point defect", "of": {"defect": "Bi vacancy"}, "method": {"name": "HSE06 supercell at one k-point, with the atoms held where r²SCAN left them after a search in PBEsol, and corrected for its size", "program": "VASP 6.6.1, with our DFT code for the band gap and the permittivities, and pydefect 0.10.1 for the correction", "known_error": "This sort of defect wasn't checked systematically, but donors' levels deeper than 0.1 eV were 0.3 eV from measured ones on average, and anion vacancies' 0.5 eV."}, "notes": ["Charges from +3 to −3 were calculated, in a supercell of 60 atoms whose images lie 9.5 Å apart. There, at one mean-value k-point, away from Γ, VASP relaxed 51 defect structures with PBEsol, and then, with r²SCAN, the best at each charge that the defect held. A relaxation stops, often at its first step in the second functional, once it is predicted to gain under 4 meV more in the first or 8 meV in the second, and that gain is counted. One that runs out of steps may have up to 50 meV left. The size correction (after Kumagai and Oba) uses a static permittivity of 15 to 25 by axis.", "At a charge of −1 or above, the vacancy's holes can bond the anions around it in many ways. So further starting structures brought those anions together, or moved one towards the empty site. The most promising new structures, if any, were also relaxed in r²SCAN, and count where it finds them clearly lower. A still lower one isn't ruled out.", "Only the nearest neighbours are listed, so longer bonds may be left out.", "The remaining notes are on the crystal's structure and ground state.", "With spin–orbit coupling a gap in r²SCAN is usually too narrow, so it needn't be nearer the real one than the gap without."], "caution": "Some of these results are doubtful; see the notes after them.", "structure": {"cell": {"a": 12.056, "b": 4.917, "c": 5.507, "beta": 104.96}, "sites": [["Bi", "4e", 0, 0.2379, 0.25], ["Sb", "4c", 0.25, 0.25, 0], ["O", "8f", 0.0963, 0.0921, 0.9614], ["O", "8f", 0.1879, 0.4599, 0.6828]], "relaxed_in": "r²SCAN", "starting_structure": "a measured one from the Crystallography Open Database"}, "values": {"host_band_gap_eV": 4.29, "stable_charges": [3, 2, 1, 0, -1, -3], "transition_levels": [{"charges": "+3/+2", "above_valence_band_eV": 0.66, "below_conduction_band_eV": 3.64}, {"charges": "+2/+1", "above_valence_band_eV": 0.68, "below_conduction_band_eV": 3.61}, {"charges": "+1/0", "above_valence_band_eV": 1.45, "below_conduction_band_eV": 2.85}, {"charges": "0/-1", "above_valence_band_eV": 1.47, "below_conduction_band_eV": 2.83}, {"charges": "-1/-3", "above_valence_band_eV": 1.69, "below_conduction_band_eV": 2.6}]}, "ground_state": {"method": "r²SCAN", "program": "our DFT code", "energy_above_hull_meV_per_atom": 0, "magnetic_order": "none"}, "notes_on_the_results": {"notes": ["VASP then ran HSE06 on eight of the defect's structures and on the perfect cell, with the atoms held. Those are the states that were stable in r²SCAN or might become so, and the hybrid hasn't tested any other charge. The valence-band top is the perfect cell's highest level, moved by r²SCAN's step from its k-point to the true top, and the gap of 4.3 eV is HSE06's by our DFT code. These values leave out spin–orbit coupling, which narrows the ground state's gap by 0.19 eV.", "As the Fermi level rises through the gap, the defect's charge goes from +3 to +2, then +1, then 0, then −1, then −3. (+3/+2) lies 0.66 eV above the valence-band top and 3.64 eV below the conduction-band bottom. (+2/+1) lies 0.68 eV above the valence-band top and 3.61 eV below the conduction-band bottom. (+1/0) lies 1.45 eV above the valence-band top and 2.85 eV below the conduction-band bottom. (0/−1) lies 1.47 eV above the valence-band top and 2.83 eV below the conduction-band bottom. (−1/−3) lies 1.69 eV above the valence-band top and 2.60 eV below the conduction-band bottom. It takes more than one electron at once (negative U), and there the charge −2 lies 0.31 eV higher.", "Counting from the valence-band top, the study from r²SCAN's energies, in the same gap, has (+3/+2) at 0.50 eV; (+2/+1) at 0.71 eV; (+1/−1) at 1.44 eV; (−1/−3) at 1.66 eV.", "At a charge of −3, its 4 nearest O (at first 2.15 to 2.31 Å away) move about 0.05 Å inwards. At a charge of −1, one O atom nearby moves 1.0 Å, and then has 1 O at 1.48 Å, while one other O atom moves 0.6 Å. At a charge of 0, with one unpaired electron and 92% of the atoms' spin on two O, one O atom nearby moves 1.4 Å, and then has 1 O at 1.34 Å. At a charge of +1, one O atom nearby moves 2.2 Å, into the empty site, and then has 2 O at 1.43 to 1.50 Å. At a charge of +2, with one unpaired electron and 80% of the atoms' spin on two O, one O atom nearby moves 1.8 Å, and then has 2 O at 1.36 to 1.39 Å.", "At a charge of +2, HSE06 leaves a force of 2.0 eV/Å, net of any in the perfect cell, on an atom, so that state might gain up to some tenths of an eV by relaxing.", "The charges +2 and 0 are stable by 0.01 eV at most, which is within this method's error, so they may not all be stable. In the study in r²SCAN, the last hole at a charge of +3 is bound hardly more deeply, if at all, than one that traps itself in the perfect crystal, which gains 0.43 eV with its self-interaction avoided. So it may belong or pass to the host, and that charge may not be stable. In such a compound of Bi, HSE06's gap may be too wide as well as too narrow, and the levels' depths err with it.", "The remaining notes are on the crystal's structure and ground state.", "Without spin–orbit coupling, a wide gap in r²SCAN of an oxide of Bi is typically within about 10% of the measured edge of absorption."]}, "run_times": {"this_property": ["Our DFT code, r²SCAN single point (12 atoms, 60 k-points): 7 s on 4 vCPUs (AMD EPYC).", "Our DFT code, HSE06 single point with band energies (12 atoms, 48 k-points, bands at 1 k-point): 37 s on 16 vCPUs (AMD EPYC).", "Our DFT code, r²SCAN single point with band energies (12 atoms, 120 k-points, bands at 4 k-points): 11 s on 4 vCPUs (AMD EPYC).", "Our DFT code, r²SCAN DFPT Γ-point phonons, permittivity and Born charges with their ground state (12 atoms, 60 k-points, further k-points of its own for the field's response): 15 s on 16 vCPUs (AMD EPYC).", "pydefect, finite-size charge corrections, 68 runs: 2 to 4 s each on 4 vCPUs, summing to 2.4 min.", "Its runs, timed or not, include those on the perfect crystal, and the semilocal search for the defect's structures."]}}